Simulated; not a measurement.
{"formula": "Ca7H12Cl2", "space_group": "P-6", "property": "band gap under pressure", "method": {"name": "r²SCAN, from cells of slightly less and more volume with the shape and atoms relaxed, at 0 K", "program": "dft", "known_error": "In our tests of r²SCAN on nine mostly stiff crystals without moments, the gap's dE/d ln V was on average 1.0 eV from the measured one and its dE/dP 7 meV per GPa, though a soft crystal's error per GPa can be many times that."}, "notes": ["The remaining notes are on the crystal's structure and ground state.", "The gap in r²SCAN is typically 20 to 30% too narrow, by our tests."], "caution": "Some of these results are doubtful; see the notes after them.", "values": {"gap_slope_with_pressure_meV_per_GPa": 37.4, "gap_slope_with_log_volume_eV": -1.84, "least_direct_gap_slope_with_log_volume_eV": -0.66, "hydrostatic_bulk_modulus_GPa": 49.2}, "structure": {"cell": {"a": 9.296, "c": 3.664}, "sites": [["Ca", "1a", 0, 0, 0], ["Ca", "3j", 0.4112, 0.1054, 0], ["Ca", "3k", 0.1149, 0.7181, 0.5], ["H", "3j", 0.1174, 0.2752, 0], ["H", "3j", 0.4232, 0.3647, 0], ["H", "3k", 0.0476, 0.4386, 0.5], ["H", "3k", 0.2152, 0.1144, 0.5], ["Cl", "1c", "1/3", "2/3", 0], ["Cl", "1f", "2/3", "1/3", 0.5]], "relaxed_in": "r²SCAN", "starting_structure": "a calculated one from the Materials Project"}, "ground_state": {"method": "r²SCAN", "program": "dft", "energy_above_hull_meV_per_atom": 0, "band_gap_eV": 4.25, "magnetic_order": "none"}, "notes_on_the_results": {"notes": ["With 2% less and more volume (steps of 0.02 in ln V), and the shape and atoms relaxed, the pressure changes by +1.02 and −0.95 GPa, which is a bulk modulus of 49.2 GPa. Each 1% of volume changes a by 0.34% and c by 0.32%.", "The r²SCAN gap changes by +37 meV when squeezed and by −37 meV when stretched, so dE/d ln V is −1.84 eV and dE/dP is 37.4 meV per GPa.", "The least direct gap changes by +12 meV when squeezed and by −14 meV when stretched, so its dE/d ln V is −0.66 eV and its dE/dP is 13.4 meV per GPa.", "A slope of under 1 eV in the volume is within the method's error, so even its sign is unsure."]}, "run_times": {"this_property": ["r²SCAN relaxation in a fixed cell, 5 runs (21 atoms, 160 k-points): from 6 s (1 step) to 17 s (4 steps) on 16 vCPUs (AMD EPYC), summing to 55 s.", "r²SCAN single point with band energies, 3 runs (21 atoms, bands at 34 k-points): from 9 s to 13 s (both of those: 63 k-points) on 16 vCPUs (AMD EPYC), summing to 31 s.", "Together these used 23 vCPU-minutes."]}}